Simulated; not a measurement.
{"formula": "Nb2MoCu", "space_group": "P4/mmm", "property": "electric field gradients and quadrupole couplings", "method": {"name": "r²SCAN", "program": "dft", "known_error": "In our tests on 74 crystals, 83 quadrupole couplings of various elements lay typically 10% from the measured ones, and within 25% four times in five, though small ones can be far off."}, "notes": ["The gradients are for atoms at rest. Vzz is the tensor's principal value of largest size. A coupling is the size of eQVzz/h, for the isotope's tabulated quadrupole moment Q (Stone, IAEA, INDC(NDS)-0833, 2021)."], "caution": "Some of these results are doubtful; see the notes after them.", "values": {"sites": {"Nb": {"Vzz_1e21_V_per_m2": 4.46, "asymmetry": 0.0, "isotope": "93Nb", "quadrupole_coupling_size_MHz": 34.5, "highest_NQR_line_MHz": 5.75}, "Mo": {"Vzz_1e21_V_per_m2": 1.56, "asymmetry": 0.0, "isotope": "95Mo", "quadrupole_coupling_size_MHz": 0.832, "highest_NQR_line_MHz": 0.25}, "Cu": {"Vzz_1e21_V_per_m2": -0.46, "asymmetry": 0.0, "Vzz_axis": "along c (towards a neighbouring Mo)", "isotope": "63Cu", "quadrupole_coupling_size_MHz": 2.43, "highest_NQR_line_MHz": 1.22}}}, "structure": {"cell": {"a": 3.258, "c": 5.982}, "sites": [["Nb", "2g", 0, 0, 0.252], ["Mo", "1c", 0.5, 0.5, 0], ["Cu", "1d", 0.5, 0.5, 0.5]], "relaxed_in": "r²SCAN", "starting_structure": "a calculated one from the Alexandria database"}, "ground_state": {"method": "r²SCAN", "program": "dft", "energy_above_hull_meV_per_atom": 88, "magnetic_order": "none"}, "notes_on_the_results": {"notes": ["By Löwdin's projections, Cu's d orbitals hold 9.61 electrons, and dxy + dx²−y² − (dxz + dyz)/2 − dz² is +0.02, with z along the axis of Vzz. These counts move charge from anions to cations, so they compare only between sites with like neighbours, and to about 0.03 electron. A positive imbalance makes Vzz more positive, but uneven p orbitals, which aren't counted, often outweigh it.", "At Nb and Mo, a coarser mesh of k-points may change the gradient by up to a quarter, or by 0.04 × 10²¹ V/m² where it is small."]}, "run_times": {"this_property": ["r²SCAN single point with electric field gradients (4 atoms, 14,976 k-points): 14 s on 16 vCPUs (AMD EPYC).", "r²SCAN single point with electric field gradients (4 atoms, 6,084 k-points): 17 s on 4 vCPUs (AMD EPYC).", "r²SCAN single point (4 atoms, 3,200 k-points): 15 s on 4 vCPUs (AMD EPYC).", "Together these used 5.9 vCPU-minutes."]}}